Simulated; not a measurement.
{"formula": "Nb2CrB2", "space_group": "P4/mbm", "property": "surface energy and work function", "of": {"face": "(1 0 0)", "termination": "half a plane of Cr, with B at 0.65 Å beneath it as cut"}, "method": {"name": "r²SCAN on a slab", "program": "dft", "known_error": "In our r²SCAN tests on four faces of Fe and Ni, work functions were 0.25 to 1.0 eV too low, and Fe's mean surface energy matched measurement; other magnets' are untested."}, "notes": ["The slab was started in the crystal's magnetic order, and no other was tried at the face.", "The surface stress is rough: in our test on one face of a metal, it went from 0.8 to 1.9 N/m with the mesh and the thickness.", "The moments are sizes, for each element's outermost atoms, however deep those lie. Each is within a sphere whose radius is about 0.4 of its atom's shortest bond, so a change in that bond at the face changes the value by that alone.", "The cut leaves half of one plane on each side, and a face that ends in a whole plane can have very different values.", "The slab is bare and stoichiometric. A learned potential (PET-OMat) chose its cut and starting positions, from which r²SCAN relaxed it. A reconstruction may have been missed, and no other thickness was tried.", "The remaining notes are on the crystal's structure and ground state.", "r²SCAN puts the magnetic metals Cr, Fe and Co too low in energy beside many of their compounds, so one that has been made can seem unstable, most of all where that element is among its competing phases."], "caution": "The crystal's structure or ground state is in some doubt; see the notes after the results.", "values": {"surface_energy_J_per_m2": 3.29, "work_function_eV": 4.03, "tensile_surface_stress_averaged_over_directions_N_per_m": 2.6, "outer_atoms_move_out_from_slab_middle_A": {"Cr": 0.2}, "moment_within_spheres_of_topmost_atoms_μB": {"Cr": 3.44}, "their_moment_within_spheres_in_the_crystal_μB": {"Cr": 0.34}}, "structure": {"cell": {"a": 5.936, "c": 3.24}, "sites": [["Nb", "4g", 0.181, 0.681, 0], ["Cr", "2b", 0, 0, 0.5], ["B", "4h", 0.39, 0.89, 0.5]], "relaxed_in": "r²SCAN", "starting_structure": "a calculated one from the Materials Project", "slab": {"atoms": 40, "thickness_A": 11.9, "surface_cell": {"a": 3.24, "b": 11.87, "gamma": 90.0}}}, "ground_state": {"method": "r²SCAN", "program": "dft", "energy_above_hull_meV_per_atom": 23, "magnetic_order": "ferromagnetic", "kind_of_order_is_decided_in_this_method": false}, "notes_on_the_results": {"notes": ["The cut breaks 20.8 Nb–B (2.41 Å), 20.8 Nb–Cr (2.71 Å), 15.6 Nb–Nb (3.04 to 3.08 Å), 10.4 Cr–B (2.41 Å) and 5.2 B–B (1.85 Å) bonds per nm², for the two new faces together.", "Another cut of this face gives 3.3 J/m², as the mean of its two sides.", "The remaining notes are on the crystal's structure and ground state.", "The magnetic order is undecided, since the lowest states are too close to rank with confidence. DFT often gives a metal weak moments that the real one lacks, so this one's may not be real."]}, "run_times": {"this_property": ["The learned potential PET-OMat, first guess at the structure, which DFT may not use (10 atoms): 10 s on 4 vCPUs (AMD EPYC).", "The learned potential PET-OMat, screening and relaxations of candidate slabs, 3 runs (at most 96 atoms): from 37 s (1 face) to 2.0 min (11 faces) on 16 vCPUs (AMD EPYC), summing to 3.6 min.", "r²SCAN relaxation in a fixed cell, 5 runs (spin-polarised, cell with vacuum): from 79 s (20 atoms, 84 k-points, 6 steps) to 2.4 min (40 atoms, 48 k-points, 7 steps) on 16 vCPUs (AMD EPYC), summing to 9.2 min.", "r²SCAN single point, 10 runs (spin-polarised): from 29 s (10 atoms, 1,870 k-points) to 2.8 min (60 atoms, 63 k-points, cell with vacuum) on 16 vCPUs (AMD EPYC), summing to 14 min.", "Together these used 7.1 vCPU-hours.", "These runs were for 5 cuts of its faces together."]}}